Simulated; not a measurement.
{"formula": "AgIn3P2Se2", "space_group": "P-4m2", "property": "point defect", "of": {"defect": "In vacancy", "site": ["In", "1d", 0, 0, 0.5]}, "method": {"name": "r²SCAN+rVV10 supercell at one k-point, searched from several starting structures in PBEsol, corrected for its size, and set against HSE06's band edges", "program": "VASP 6.6.1, with our DFT code for the band edges and the permittivity, and pydefect 0.10.1 for the correction"}, "notes": ["Charges from +1 to −3 were calculated, in a supercell of 64 atoms whose images lie 11.8 Å apart. There, at one mean-value k-point, away from Γ, VASP relaxed 17 defect structures with PBEsol, and then, with r²SCAN+rVV10, the best at each charge that the defect held. A relaxation stops, often at its first step in the second functional, once it is predicted to gain under 4 meV more in the first or 8 meV in the second, and that gain is counted. One that runs out of steps may have up to 50 meV left. The size correction (after Kumagai and Oba) uses a static permittivity of 10.3 to 11.2 by axis, from our DFT code's perturbation theory with r²SCAN. That functional gives this crystal a direct gap of only 0.47 eV, so the permittivity is a rough one, from a coarse k-mesh that avoids the points of high symmetry. Of two sites it is on the one that is lowest at a charge of −3, by 0.11 eV in PBEsol. Its other charges were started only there, and on another site its levels may differ.", "The remaining notes are on the crystal's structure and ground state.", "r²SCAN+rVV10 puts Cu's and Ag's filled d levels too high, so such a compound's gap is typically 0.6 to 1.1 eV too narrow, and can close."], "caution": "Some of these results are doubtful; see the notes after them.", "structure": {"cell": {"a": 4.175, "c": 12.172}, "sites": [["Ag", "1a", 0, 0, 0], ["In", "1d", 0, 0, 0.5], ["In", "2f", 0.5, 0.5, 0.2597], ["P", "2g", 0, 0.5, 0.3795], ["Se", "2g", 0, 0.5, 0.8686]], "relaxed_in": "r²SCAN+rVV10", "starting_structure": "a calculated one, made by putting other elements into a structure from the Materials Project or the Crystallography Open Database and relaxing it with the learned potential PET-OMat"}, "values": {"host_band_gap_eV": 0.94, "stable_charges": null, "transition_levels": [{"charges": "+1/0", "above_valence_band_eV": null, "below_conduction_band_eV": null}, {"charges": "0/-1", "above_valence_band_eV": null, "below_conduction_band_eV": null}, {"charges": "-1/-3", "above_valence_band_eV": null, "below_conduction_band_eV": null}], "formation_energy_with_fermi_level_at_valence_band_top_eV": {"+1": 2.32, "0": 2.98, "-1": null, "-3": 5.19}, "formation_energy_with_fermi_level_in_mid_gap_eV": null, "growth_for_these_energies": {"favours_the_defect": "most", "chemical_potentials_from_elements_at_0_K_eV": {"In": -0.64}, "in_equilibrium_with": ["the phases into which the crystal would decompose, in its place", "elemental Ag", "solid AgP₂ from the Materials Project", "solid InP from the Materials Project"]}, "unpaired_electrons": {"+1": 0, "0": 1, "-1": 0, "-3": 0}, "capture_of_a_carrier": {"charge_before": 0, "captures": "hole", "zero_phonon_line_eV": 0.66, "relaxation_energy_eV": 0.25, "mean_phonon_energy_meV": 15, "huang_rhys_factor": null, "classical_barrier_to_nonradiative_capture_eV": 0.16, "emission_peak_if_radiative_eV": 0.41, "emission_width_at_300_K_eV": 0.27}}, "ground_state": {"method": "r²SCAN+rVV10", "program": "our DFT code", "energy_above_hull_meV_per_atom": 12, "magnetic_order": "none"}, "notes_on_the_results": {"notes": ["Aligned by the mean electrostatic potential, HSE06's valence-band top lies 0.33 eV below r²SCAN+rVV10's, and its conduction-band bottom 0.18 eV above r²SCAN+rVV10's, whose gap is 0.42 eV with the supercell's settings. Unless it is said below, a deep level stays put while those edges move, so its depth changes by that edge's shift.", "It isn't clear whether one of its orbitals shifts with a band edge from r²SCAN to HSE06, which leaves its donor level unsettled.", "At a charge of −3, its 4 nearest P (at first 2.55 Å away) move about 0.35 Å inwards. At a charge of 0, with one unpaired electron, one P atom nearby moves 2.6 Å, into the empty site, and then has 3 P at 2.26 Å. At a charge of +1, one P atom nearby moves 2.7 Å, into the empty site, and then has 3 P at 2.25 Å.", "These energies put the crystal 12 meV per atom above its competing phases of other formulas, which is within the functional's error, so it is taken as level with them, which narrows the chemical potentials' range or fixes them.", "At a charge of 0 the defect can capture a hole from the valence-band top, which frees 0.66 eV. The atoms then move, by 12.3 amu^½ Å in mass-weighted distance, and give 0.25 eV to phonons, so the emission peaks at 0.41 eV. Of that relaxation, 0.03 eV is the correction for the cell's size, mostly for the ions' polarisation beyond it. The motion and its forces are only those within the cell. By the forces that set off that motion, the phonons' mean energy is 15 meV, and so the Huang–Rhys factor is 17. That makes the band 0.15 eV wide at half its height in the cold, and 0.27 eV at 300 K. The two states' parabolas cross 0.16 eV up, which is the classical barrier to capture without light. Any error in HSE06's gap passes into these energies. Stiff modes rule the phonons' mean energy, and far softer ones the atoms' motion, so that Huang–Rhys factor can't be trusted. In our tests in GaN, this method's emission peaks were 0.15 to 0.9 eV too low.", "At a charge of −1 or above, the vacancy's holes can bond the anions around it in many ways. So further starting structures brought those anions together, or moved one towards the empty site. The most promising new structures, if any, were also relaxed in r²SCAN+rVV10, and count where it finds them clearly lower. A still lower one isn't ruled out. Not every starting structure settled in the search for a distortion that traps an electron at a charge of +1, so a lower state at a charge of 0 may have been missed.", "These further numbers aren't settled. By r²SCAN+rVV10's own states, at +1, 0, −1 and −3, (0/−3) lies 0.20 eV below the conduction-band bottom. With a calculated band mass of 0.57 free-electron masses, a hydrogen-like model would bind the hole at a charge of −2 by roughly 0.59 eV, though it doesn't hold for so tight an orbit.", "The closed shell at a charge of −1 came out unstable beside a stable open one, from whose structure it wasn't started. So a lower form or spin of it may have been missed, and its energy and levels aren't settled. That charge may be the lowest in mid-gap, so the energy there isn't settled. With the Fermi level at the conduction-band bottom, Ag on In's site and a distant vacancy of Ag together cost 1.5 eV less, so there this vacancy may turn into such a pair. A charge of −2 may be stable too, since there is only a bound on its energy.", "These numbers aren't settled, and are only for information. The charges that came out stable are +1, 0 and −3. With the Fermi level at the valence-band top, the formation energy came out at 3.82 eV at a charge of −1. Counted from the valence-band top, the runs put the level (+1/0) at 0.66 eV and the level (0/−3) at 0.74 eV. In mid-gap the formation energy came out at 2.79 eV.", "The size correction reaches 1.7 eV, so the energy at a charge of −3 is less sure. Its structure at a charge of −1 isn't described here, and may differ by bonds that are broken or made. At a charge of 0 and +1 it has in effect become P on In's site beside a vacancy of P. No barrier to that change was calculated, so a plain vacancy may persist, with other levels. Only the nearest neighbours are listed, so longer bonds may be left out."], "on_the_method": {"known_error": "This sort of defect wasn't checked systematically, but donors' levels deeper than 0.1 eV were 0.4 eV from measured ones on average, and anion vacancies' 0.6 eV; formation energies were 0.5 eV off for Schottky and Frenkel pairs, nearly all in halides, and a like calculation of neutral oxygen vacancies was 0.8 eV off."}}, "run_times": {"this_property": ["Our DFT code, r²SCAN single point, 2 runs (8 atoms): 8 s (50 k-points) and 14 s (243 k-points) on 4 vCPUs (AMD EPYC).", "Our DFT code, r²SCAN single point with band energies, 2 runs (8 atoms, 128 k-points): 12 s (bands at 3 k-points) and 20 s (bands at 78 k-points) on 4 vCPUs (AMD EPYC).", "Our DFT code, HSE06 single point, 2 runs (8 atoms, 147 k-points): 49 to 68 s each on 16 vCPUs (AMD EPYC).", "Our DFT code, r²SCAN single point with band energies (8 atoms, 147 k-points, bands at 4 k-points): 12 s on 4 vCPUs (AMD EPYC).", "Our DFT code, r²SCAN DFPT permittivity and Born charges with their ground state (8 atoms, 36 k-points): 3.8 min on 4 vCPUs (AMD EPYC).", "Our DFT code, r²SCAN DFPT Γ-point phonons with their ground state (8 atoms, 36 k-points): 12 min on 4 vCPUs (AMD EPYC).", "pydefect, finite-size charge corrections, 20 runs: 2 to 4 s each on 4 vCPUs, summing to 50 s.", "Its runs, timed or not, include those on the perfect crystal, and any on an element, but not those behind its hull of competing phases."]}}